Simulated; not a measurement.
{"reaction": "Ir(hfac)(chd) → Ir(chd) + hfac", "what": "Loss of hfac from (1,3-cyclohexadiene)(hexafluoroacetylacetonato)iridium as a radical, in the gas", "ligands": {"hfac": "hexafluoroacetylacetonato", "chd": "1,3-cyclohexadiene"}, "about": "Each species is calculated as one uncharged molecule in vacuum, in its lowest form found, whatever its form in a real solid, liquid or vapour. Molecules are chosen to fill series, and some have never been made.", "series": ["Loss of X from Ir(chd)X as a radical, in the gas"], "method": {"program": "The DFT code, in Gaussian basis sets, with all electrons and scalar relativity (X2C).", "structures": "Shapes, conformers and spins were searched with the learned potential OrbMol-v2. The lowest few of each spin were then relaxed in PBE0-D3(BJ), which also gave the harmonic vibrations. That used x2c-TZVPPall on C and H, and the energies' basis on other atoms.", "energies": "Single points on those structures, each with a search for lower electronic states, in x2c-TZVPPall (quadruple zeta from K on) with added diffuse functions, and with no counterpoise correction. Open shells are unrestricted, and so is a singlet where that lowers it. Each species has the spin that is lowest in ωB97M-V, which is the main method. ωB97M(2) is a double hybrid. Its second-order term can fail badly for a partly filled d shell, above all in the first row.", "thermal_terms": "An ideal gas at 1 bar, of rigid rotors with PBE0-D3(BJ)'s unscaled harmonic vibrations. The entropy of modes under about 100 cm⁻¹ is damped by Grimme's formula. Only one conformer counts, so entropies and free energies of floppy molecules are rough. All the methods share these terms, and the spin–orbit shift.", "charges_and_bond_orders": "Intrinsic charges and spin populations come from the DFT code's own form of intrinsic atomic orbitals, and bond orders are Wiberg–Mayer indices in similar orbitals.", "spin_orbit_coupling": "Its shift is that of self-consistent two-component PBE0, in a triple-zeta basis with spin–orbit core potentials on heavy atoms. A light degenerate radical has its first-order lowering instead, and a free F, Cl or Br atom has its hydride's shift plus that lowering (an atom's from the DFT code's built-in PBE atom)."}, "check_against_measurements": "This reaction counts as unchecked, as the check had too few cases like it. On 30 measured transition metals' bond enthalpies (nearly all to F, Cl or methyl, and none of them to Zr or Hf), ωB97M-V is off by a mean of 18 kJ/mol (4.8%), and passes the marks that were set beforehand.", "check_of_the_search": "Of 139 random reactions that were searched again, with 2.5 times the effort and other random starts, 0 of 263 species and 2 of 32 saddles came out over 4 kJ/mol lower. The largest fall in a barrier was 41 kJ/mol (13%). The reaction enthalpies moved by a mean of 0.1 kJ/mol (0.04%). That leaves out 1 whose repeat hadn't ended.", "products_less_reactants": {"enthalpy_at_298_K_kJ_per_mol": {"ωB97M-V": 532.5, "PBE0-D3(BJ)": 527.6, "r²SCAN-D4": 529.1, "ωB97M(2)": 549.0}, "agreement": "The 4 values agree on its sign. They span 21 kJ/mol, or 4% of ωB97M-V's.", "no_value": {"CCSD(T)": "A run failed, or lacked memory."}, "its_parts_kJ_per_mol": {"ωB97M-V electronic energy": 555.1, "spin–orbit shift": -8.8, "PBE0-D3(BJ) zero-point energy": -15.6, "heating to 298 K": 1.8}, "PBE0-D3(BJ)_entropy_at_298_K_J_per_mol_K": 229, "ωB97M-V_Gibbs_energy_at_1_bar_kJ_per_mol": {"298 K": 464, "500 K": 415, "700 K": 367}, "D3(BJ)_dispersion's_part_of_PBE0's_value_kJ_per_mol": 16.0}, "the_broken_bond_in_PBE0-D3(BJ)": {"ligand": "hfac", "binds": "by 2 of its 2 possible donor atoms", "distances_Å": {"Ir–O": [2.036, 2.036]}, "sum_of_those_bonds'_orders": 0.75, "ligand's_intrinsic_charge_e": -0.57, "ligand's_Bader_charge_e": -0.71, "electronic_energy_to_part_the_unrelaxed_fragments_kJ_per_mol": 602, "their_relaxation_afterwards_kJ_per_mol": {"the rest": -16, "the ligand": -37}}, "ceilings_on_the_rate": {"method": "A rough ceiling, as no path was searched: the equilibrium constant, times the rate at which the two products would rejoin if every collision of hard spheres 5 Å across did so, and at most kT/h. A barrier to rejoining, a change of spin or the need to line up makes the real rate lower, perhaps by powers of ten. It's the forward rate alone, in the high-pressure limit, so a small molecule at a reactor's pressure can be far slower, and a surface far faster. The rates aren't checked against measurements, and an error of 10 kJ/mol changes one 8-fold at 300 °C. The methods share their entropies, whose error can be tenfold too, and isn't in the spread.", "200 °C": {"log10_of_the_rate_per_s": {"ωB97M-V": -37.0, "PBE0-D3(BJ)": -36.5, "r²SCAN-D4": -36.7, "ωB97M(2)": -38.9}, "spread_across_methods_in_powers_of_ten": 2.4, "in_ωB97M-V": {"set_by": "the products' parting", "ΔH_kJ_per_mol": 532, "log10_of_the_prefactor_of_exp(−ΔH/RT)_per_s": 21.7}}, "300 °C": {"log10_of_the_rate_per_s": {"ωB97M-V": -26.7, "PBE0-D3(BJ)": -26.3, "r²SCAN-D4": -26.4, "ωB97M(2)": -28.2}, "spread_across_methods_in_powers_of_ten": 2.0, "in_ωB97M-V": {"set_by": "the products' parting", "ΔH_kJ_per_mol": 531, "log10_of_the_prefactor_of_exp(−ΔH/RT)_per_s": 21.6}}, "400 °C": {"log10_of_the_rate_per_s": {"ωB97M-V": -19.5, "PBE0-D3(BJ)": -19.1, "r²SCAN-D4": -19.2, "ωB97M(2)": -20.8}, "spread_across_methods_in_powers_of_ten": 1.7, "in_ωB97M-V": {"set_by": "the products' parting", "ΔH_kJ_per_mol": 530, "log10_of_the_prefactor_of_exp(−ΔH/RT)_per_s": 21.6}}}, "species": [{"species": "Ir(hfac)(chd)", "name": "(1,3-cyclohexadiene)(hexafluoroacetylacetonato)iridium", "formula": "C11H9F6IrO2", "spin": "singlet", "spins_tried": ["singlet", "triplet"], "starts_relaxed": {"by the learned potential": 54, "by DFT, until clearly higher": 6}, "in_PBE0-D3(BJ)": {"bonds_to_the_centre": [{"ligand": "hfac", "count": 1, "binds": "by 2 of its 2 possible donor atoms", "distances_Å": {"Ir–O": [2.036, 2.036]}, "sum_of_those_bonds'_orders": 0.75, "ligand's_intrinsic_charge_e": -0.57}, {"ligand": "chd", "count": 1, "binds": "by 4 of its 4 possible donor atoms", "distances_Å": {"Ir–C": [2.073, 2.074, 2.107, 2.108]}, "sum_of_those_bonds'_orders": 2.19, "ligand's_intrinsic_charge_e": -0.11}], "angles_degrees": {"O–Ir–O": [88], "O–Ir–chd": [136]}, "centre's_charge_e": {"intrinsic": 0.68, "Bader": 0.75}, "dipole_moment_D": 2.72, "highest_filled_level_eV": -6.52, "orbital_gap_eV": 3.91, "zero_point_energy_kJ_per_mol": 508.4, "entropy_at_298_K_J_per_mol_K": 581, "strongest_harmonic_infrared_bands_[cm⁻¹,km/mol]": [[1197, 457], [1224, 153], [1238, 487], [1282, 459], [1656, 205]], "atoms_Å": "Ir 0.000 0.000 0.000; F -2.793 -1.579 3.417; C -2.927 -2.234 2.264; F -4.219 -2.528 2.109; F -2.254 -3.382 2.361; C -2.375 -1.394 1.108; O -1.166 -1.084 1.269; C -3.205 -1.086 0.039; C -2.743 -0.387 -1.067; C -3.690 -0.146 -2.247; F -3.220 -0.740 -3.345; F -3.793 1.159 -2.498; F -4.917 -0.617 -2.019; O -1.594 0.087 -1.263; H -4.225 -1.434 0.050; C 2.680 -1.225 -0.167; C 2.448 -0.585 -1.541; C 1.433 0.528 -1.452; C 1.436 1.447 -0.375; C 1.656 0.848 0.917; C 1.829 -0.557 0.886; H 3.733 -1.163 0.128; H 2.431 -2.287 -0.194; H 3.381 -0.189 -1.958; H 2.087 -1.330 -2.252; H 1.051 0.898 -2.400; H 1.131 2.482 -0.467; H 1.521 1.417 1.828; H 1.769 -1.071 1.842"}}, {"species": "Ir(chd)", "name": "(1,3-cyclohexadiene)iridium", "formula": "C6H8Ir", "spin": "doublet", "⟨S²⟩_in_ωB97M-V": 0.764, "spins_tried": ["doublet", "quartet"], "starts_relaxed": {"by the learned potential": 46, "by DFT, until clearly higher": 3}, "in_PBE0-D3(BJ)": {"bonds_to_the_centre": [{"ligand": "chd", "count": 1, "binds": "by 4 of its 4 possible donor atoms", "distances_Å": {"Ir–C": [2.036, 2.036, 2.157, 2.157]}, "sum_of_those_bonds'_orders": 2.56, "ligand's_intrinsic_charge_e": -0.12}], "centre's_charge_e": {"intrinsic": 0.12, "Bader": 0.04}, "centre's_intrinsic_spin_population": 0.87, "dipole_moment_D": 2.04, "highest_filled_level_eV": -4.44, "orbital_gap_eV": 2.54, "zero_point_energy_kJ_per_mol": 325.8, "entropy_at_298_K_J_per_mol_K": 349, "strongest_harmonic_infrared_bands_[cm⁻¹,km/mol]": [[352, 32], [616, 40], [1026, 27], [3028, 24], [3041, 70]], "atoms_Å": "Ir 0.000 0.000 0.000; C 2.596 -0.512 1.221; C 2.865 -0.442 -0.287; C 1.762 0.346 -0.959; C 1.367 1.622 -0.391; C 1.120 1.557 0.987; C 1.315 0.229 1.538; H 3.420 -0.084 1.802; H 2.488 -1.549 1.542; H 3.833 0.022 -0.507; H 2.889 -1.445 -0.718; H 1.746 0.285 -2.046; H 1.106 2.493 -0.979; H 0.655 2.374 1.524; H 0.925 0.068 2.541"}}, {"species": "hfac", "name": "the neutral radical of the hexafluoroacetylacetonato ligand", "formula": "C5HF6O2", "smiles": "[O]C(=CC(=O)C(F)(F)F)C(F)(F)F", "spin": "doublet", "⟨S²⟩_in_ωB97M-V": 0.775}], "run_times": ["search over shapes, conformers and spins, with the learned potential OrbMol-v2, 3 runs (14 to 29 atoms): 52 to 345 s each on 4 vCPUs (AMD EPYC).", "PBE0-D3(BJ) relaxations and vibrations, in the DFT code (29 atoms): 2,036 s on 16 vCPUs (AMD EPYC).", "single points in four functionals, with PBE0's charges and bond orders, in the DFT code (29 atoms): 437 s on 16 vCPUs (AMD EPYC).", "PBE0-D3(BJ) relaxations and vibrations, in the DFT code, 2 runs (14 to 15 atoms): 222 to 421 s each on 8 vCPUs (AMD EPYC).", "single points in four functionals, with PBE0's charges and bond orders, in the DFT code, 2 runs (14 to 15 atoms): 73 to 264 s each on 8 vCPUs (AMD EPYC).", "PBE0 single points without and with spin–orbit coupling, in the DFT code (29 atoms): 33 s on 16 vCPUs (AMD EPYC).", "CCSD(T), not tried on CPUs once it had given no value on a GPU: 1 s on 4 vCPUs (AMD EPYC).", "PBE0 single points without and with spin–orbit coupling, in the DFT code, 2 runs (14 to 15 atoms): 80 to 154 s each on 8 vCPUs (AMD EPYC).", "CCSD(T) in a triple-zeta basis, and MP2 in a quadruple-zeta one, in the DFT code, in which at least one calculation stopped for want of memory (15 atoms): 283 s on 16 vCPUs (AMD EPYC).", "CCSD(T) in a triple-zeta basis, and MP2 in a quadruple-zeta one, in the DFT code (15 atoms): 875 s on 32 vCPUs (AMD EPYC).", "CCSD(T) in a triple-zeta basis, and MP2 in a quadruple-zeta one, in the DFT code (14 atoms): 47 s on one H100.", "PBE0-D3(BJ) single points of the two unrelaxed fragments, in the DFT code (15 atoms): 18 s on 16 vCPUs (AMD EPYC)."]}